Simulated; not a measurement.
{"formula": "VRh2Pt8", "space_group": "C2/m", "property": "orbital make-up of the electronic states", "method": {"name": "r²SCAN, with Löwdin's projections of the states", "program": "our DFT code", "known_error": "In our tests on 61 crystals, our DFT code and VASP agreed within 0.05 eV on a centre and 1 point on a share nine times in ten, but another choice of orbitals often changes a share by 10 to 60% of itself, and typically moves a centre by 0.1 eV, or by 0.3 for an early metal's d and 0.7 for a metal's p."}, "notes": ["Our DFT code projects the states on free atoms' orbitals, made orthogonal by Löwdin's method, and our own script averages over energy, so counts and shares are approximate.", "A shell's centre is the mean energy of the middle 80% of its filled states, over all its element's atoms, and its marks are the means around their 10% and 90% points. Its count includes its share of the bonds, so a formally empty shell has one too.", "Energies are from the Fermi level, and states are counted down to −12 eV, or −17 for V 3d. A shell may have gaps between its marks, so its centre is a mean and needn't be a level. Weight in a distant band can pull a mark far out, and the centre too.", "Densities of states are of both spins, and are converged to about 5%, except beside narrow peaks and in dips. Those at the Fermi level are averaged over about 0.1 eV, so beside a steep edge they take in its tail.", "The rest of the states lies in shells that aren't named, such as most elements' outer s, or in no orbital, as between the atoms. Most metals' empty p shells aren't projected on, so their neighbours' counts and shares take in part of that weight.", "These states are calculated without spin–orbit coupling, which would split Pt 5d.", "The remaining notes are on the crystal's structure and ground state.", "r²SCAN can give a metal moments that are too large, or that the real one lacks, and can choose the wrong order."], "structure": {"cell": {"a": 14.054, "b": 3.889, "c": 6.187, "beta": 105.53}, "sites": [["V", "2a", 0, 0, 0], ["Rh", "4i", 0.276, 0, 0.3715], ["Pt", "4i", 0.0912, 0, 0.4415], ["Pt", "4i", 0.1808, 0, 0.9123], ["Pt", "4i", 0.3666, 0, 0.822], ["Pt", "4i", 0.4543, 0, 0.2683]], "relaxed_in": "r²SCAN", "starting_structure": "a calculated one from the Alexandria database"}, "values": {"filled_shells": {"V 3d": {"electrons_per_atom": 3.7, "centre_eV": -2.53, "lower_mark_eV": -5.9, "upper_mark_eV": -0.4}, "Rh 4d": {"electrons_per_atom": 8.2, "centre_eV": -2.7, "lower_mark_eV": -5.7, "upper_mark_eV": -0.5}, "Pt 5d": {"electrons_per_atom": 8.9, "centre_eV": -3.74, "lower_mark_eV": -6.3, "upper_mark_eV": -1.0}}, "states_at_the_fermi_level_per_eV_per_atom": 1.12, "mean_states_per_eV_per_atom_in_ranges_from_the_fermi_level": {"−1.5 to 0 eV": 1.1, "−0.3 to 0 eV": 1.14, "0 to 0.3 eV": 1.1, "0 to 1.5 eV": 0.85}, "shares_at_the_fermi_level_percent": {"Pt 5d": 59, "Rh 4d": 25, "V 3d": 10, "the rest": 5}, "states_at_the_fermi_level_per_eV_per_atom_of_its_element": {"V 3d": 1.23, "Rh 4d": 1.55, "Pt 5d": 0.91}}, "ground_state": {"method": "r²SCAN", "program": "our DFT code", "energy_above_hull_meV_per_atom": 21, "magnetic_order": "ferrimagnetic"}, "notes_on_the_results": {"notes": ["Within 1.5 eV of the Fermi level the density of states, per eV and atom and averaged over about 0.1 eV, is highest (1.17) at −0.10 eV. Within 1.5 eV of the Fermi level it is lowest (0.49) at the upper end of that range."]}, "run_times": {"this_property": ["Our DFT code, r²SCAN single point with density of states (11 atoms, 600 k-points, 3,564-point k-mesh for the density of states, spin-polarised): 3.7 min on 16 vCPUs (AMD EPYC)."]}}